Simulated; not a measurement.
{"formula": "BaPtCl6", "space_group": "C2/c", "property": "point defect", "of": {"defect": "Cl vacancy", "site": ["Cl", "8f", 0.0179, 0.1943, 0.9463]}, "method": {"name": "DD-RSH-CAM supercell at one k-point, with the atoms held where r²SCAN+rVV10 left them after a search in PBEsol, and corrected for its size", "program": "VASP 6.6.1, with our DFT code for the band gap and the permittivities, and pydefect 0.10.1 for the correction", "known_error": "Seven anion vacancies' levels were 0.2 eV from measured ones on average."}, "notes": ["The remaining notes are on the crystal's structure and ground state.", "In our tests on compounds of Rh, Ir, Pd, Pt or Au with oxygen or a halogen, the gap in r²SCAN+rVV10 was typically 30 to 50% narrower than HSE06's, which may itself be too wide."], "caution": "Some of these results are doubtful; see the notes after them.", "structure": {"cell": {"a": 9.588, "b": 8.689, "c": 10.304, "beta": 91.22}, "sites": [["Ba", "4e", 0, 0.5278, 0.25], ["Pt", "4c", 0.25, 0.25, 0], ["Cl", "8f", 0.0179, 0.1943, 0.9463], ["Cl", "8f", 0.1977, 0.4883, 0.5032], ["Cl", "8f", 0.2023, 0.2273, 0.2206]], "relaxed_in": "r²SCAN+rVV10", "starting_structure": "a guess, made by putting other elements into another crystal's structure, and relaxing or resizing it with learned potentials"}, "values": {"host_band_gap_eV": 4.64, "stable_charges": [1, 0, -1], "transition_levels": [{"charges": "+1/0", "above_valence_band_eV": 1.76, "below_conduction_band_eV": 2.88}, {"charges": "0/-1", "above_valence_band_eV": 3.59, "below_conduction_band_eV": 1.05}]}, "ground_state": {"method": "r²SCAN+rVV10", "program": "our DFT code", "energy_above_hull_meV_per_atom": 0, "magnetic_order": "none"}, "notes_on_the_results": {"notes": ["Charges from +1 to −1 were calculated, in a supercell of 48 atoms whose images lie 9.6 Å apart. There, at one mean-value k-point, away from Γ, VASP relaxed eight defect structures with PBEsol, and then, with r²SCAN+rVV10, the best at each charge that the defect held. A relaxation stops, often at its first step in the second functional, once it is predicted to gain under 4 meV more in the first or 8 meV in the second, and that gain is counted. One that runs out of steps may have up to 50 meV left. The size correction (after Kumagai and Oba) uses a static permittivity of 5.9 to 6.4 by axis. Of three sites it is on the one that is lowest at a charge of +1, by 0.18 and 0.19 eV in PBEsol. Its other charges were started only there, and on another site its levels may differ.", "VASP then ran DD-RSH-CAM on three of the defect's structures and on the perfect cell, with the atoms held. Those are the states that were stable in r²SCAN or might become so, and the hybrid hasn't tested any other charge. The valence-band top is the perfect cell's highest level, moved by r²SCAN's step from its k-point to the true top, and the gap of 4.6 eV is DD-RSH-CAM's by our DFT code. These values leave out spin–orbit coupling, which narrows the ground state's gap by 0.04 eV. DD-RSH-CAM's share of exact exchange falls from 100% at short range to 27% at long range, which is the inverse of the crystal's electronic permittivity, and is half way between at 0.4 Å. Where a band edge is made of d levels whose shell isn't full, DD-RSH-CAM's gap can be far too wide: by 1 to 3 eV in the monoxides from MnO to NiO (Liu et al., 2020, J. Phys.: Condens. Matter 32, 015502). In our tests it is 0.7 eV too wide in TiO₂, whose shell is empty, and in LiCoO₂, whose cobalt has no moment, it is 6.5 eV where HSE06 gives 4.2.", "As the Fermi level rises through the gap, the defect's charge goes from +1 to 0, then −1. (+1/0) lies 1.76 eV above the valence-band top and 2.88 eV below the conduction-band bottom. (0/−1) lies 3.59 eV above the valence-band top and 1.05 eV below the conduction-band bottom.", "Counting from the valence-band top, the study from r²SCAN+rVV10's energies, in HSE06's gap of 3.1 eV, has (+1/0) at 1.10 eV; (0/−1) at 2.62 eV. That puts (+1/0) 2.00 eV and (0/−1) 0.48 eV below HSE06's conduction-band bottom.", "At a charge of +1, its nearest Pt (at first 2.33 Å away) moves about 0.05 Å outwards. At a charge of 0, with one unpaired electron and 95% of the atoms' spin on one Pt and one Cl, its nearest Pt (at first 2.33 Å away) moves about 0.05 Å inwards. At a charge of −1, its nearest Pt (at first 2.33 Å away) moves about 0.35 Å inwards.", "In the study in r²SCAN, the last electron at a charge of −1 is bound hardly more deeply, if at all, than one that traps itself in the perfect crystal, which gains 0.52 eV with its self-interaction avoided. So it may belong or pass to the host, and that charge may not be stable.", "The remaining notes are on the crystal's structure and ground state.", "An estimate puts this formula's other structure higher. It rests on a stored DFT result in our DFT code's r²SCAN+D3, shifted by a fit to the scale of our DFT code's r²SCAN+rVV10. Only the shift depends on a structure that a learned potential relaxed."]}, "run_times": {"this_property": ["Our DFT code, r²SCAN DFPT permittivity and Born charges with their ground state (16 atoms, 36 k-points, further k-points of its own for the field's response): 23 s on 16 vCPUs (Intel Xeon).", "Our DFT code, RPA@r²SCAN dielectric matrix at one q-point with its ground state (16 atoms, 2 k-points, 1,790 empty bands, 150 eV screening cutoff): 87 s on 16 vCPUs (Intel Xeon).", "Our DFT code, DD-RSH-CAM single point (16 atoms, 30 k-points): 3.3 min on 16 vCPUs (Intel Xeon).", "Our DFT code, DD-RSH-CAM's screened stand-in single point with band energies (16 atoms, 30 k-points, bands at 1 k-point): 3.5 min on 16 vCPUs (Intel Xeon).", "Our DFT code, r²SCAN single point (16 atoms, 24 k-points): 9 s on 4 vCPUs (Intel Xeon).", "Our DFT code, r²SCAN single point (16 atoms, 96 k-points): 14 s on 16 vCPUs (Intel Xeon).", "Our DFT code, r²SCAN single point with band energies (16 atoms, 24 k-points, bands at 42 k-points): 14 s on 16 vCPUs (Intel Xeon).", "Our DFT code, r²SCAN single point with band energies, 2 runs (16 atoms): 16 s (24 k-points, bands at 5 k-points) and 18 s (48 k-points, bands at 4 k-points) on 4 vCPUs (Intel Xeon).", "Our DFT code, HSE06 single point with band energies (16 atoms, 30 k-points, bands at 1 k-point): 2.7 min on 16 vCPUs (Intel Xeon).", "Our DFT code, r²SCAN DFPT Γ-point phonons, permittivity and Born charges with their ground state (16 atoms, 36 k-points, further k-points of its own for the field's response): 1.7 min on 16 vCPUs (Intel Xeon).", "pydefect, finite-size charge corrections, 9 runs: 2 to 3 s each on 4 vCPUs (AMD EPYC), summing to 21 s.", "Its runs, timed or not, include those on the perfect crystal, and the semilocal search for the defect's structures."]}}